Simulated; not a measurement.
{"formula": "LaMg11Rh", "space_group": "C2/m", "property": "electric field gradients and quadrupole couplings", "method": {"name": "r²SCAN", "program": "dft", "known_error": "In our tests on 74 crystals, 83 quadrupole couplings of various elements lay typically 10% from the measured ones, and within 25% four times in five, though small ones can be far off."}, "notes": ["The gradients are for atoms at rest. Vzz is the tensor's principal value of largest size. A coupling is the size of eQVzz/h, for the isotope's tabulated quadrupole moment Q (Stone, IAEA, INDC(NDS)-0833, 2021). A site's number counts its element's sites in the structure's order."], "caution": "Some of these results are doubtful; see the notes after them.", "values": {"sites": {"La": {"Vzz_1e21_V_per_m2": -5.8, "asymmetry": 0.92, "Vzz_axis": "at 43° to its shortest bond (to Mg)", "isotope": "139La", "quadrupole_coupling_size_MHz": 28.9, "highest_NQR_line_MHz": 5.63}, "Mg1": {"Vzz_1e21_V_per_m2": -1.91, "asymmetry": 0.51, "isotope": "25Mg", "quadrupole_coupling_size_MHz": 9.19, "highest_NQR_line_MHz": 2.64}, "Mg2": {"Vzz_1e21_V_per_m2": 0.64, "asymmetry": 0.51, "isotope": "25Mg", "quadrupole_coupling_size_MHz": 3.06, "highest_NQR_line_MHz": 0.878}, "Mg3": {"Vzz_1e21_V_per_m2": -1.15, "asymmetry": 0.59, "isotope": "25Mg", "quadrupole_coupling_size_MHz": 5.54, "highest_NQR_line_MHz": 1.57}, "Mg4": {"Vzz_1e21_V_per_m2": -0.86, "asymmetry": 0.69, "isotope": "25Mg", "quadrupole_coupling_size_MHz": 4.14, "highest_NQR_line_MHz": 1.15}, "Rh": {"Vzz_1e21_V_per_m2": -2.58, "asymmetry": 0.21}}}, "structure": {"cell": {"a": 5.688, "b": 14.277, "c": 7.705, "beta": 110.46}, "sites": [["La", "2a", 0, 0, 0], ["Mg", "2c", 0, 0, 0.5], ["Mg", "4e", 0.25, 0.25, 0], ["Mg", "8j", 0.0964, 0.3971, 0.2259], ["Mg", "8j", 0.1977, 0.1673, 0.3626], ["Rh", "2d", 0, 0.5, 0.5]], "relaxed_in": "r²SCAN", "starting_structure": "a calculated one from the Alexandria database"}, "ground_state": {"method": "r²SCAN", "program": "dft", "energy_above_hull_meV_per_atom": 29, "magnetic_order": "none"}, "notes_on_the_results": {"notes": ["At Mg1, Mg2, Mg3, Mg4 and Rh, a coarser mesh of k-points may change the gradient by up to a quarter, or by 0.04 × 10²¹ V/m² where it is small.", "Where the asymmetry is near 1, Vzz's sign and axis say little."]}, "run_times": {"this_property": ["r²SCAN single point with electric field gradients, 2 runs (13 atoms): 17 s (375 k-points) and 23 s (768 k-points) on 16 vCPUs (AMD EPYC)."]}}